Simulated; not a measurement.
{"formula": "GeAs2Se4", "space_group": "R-3m", "property": "surface energy and band edges", "of": {"face": "(1 0 -1 7)", "termination": "half a plane of GeAs2Se2, with Se at 0.22 Å beneath it as cut"}, "method": {"name": "r²SCAN+rVV10 on a slab, with HSE06 for the band edges that are marked so", "program": "dft", "known_error": "In our tests on ten faces, ionisation energies were on average 0.4 eV off in HSE06 and 0.8 in r²SCAN, and up to 1.1 and 1.7 too low (MgO), and seven faces' affinities 0.3 and 0.4 eV off on average, and up to 0.9 and 1.2; the surface energy is untested."}, "notes": ["Layers, chains or molecules can stay where the learned potential left them, with forces under the limit, so the outer atoms' moves are unsure.", "The cut leaves half of one plane on each side, and a face that ends in a whole plane can have very different values.", "The cut breaks 7.1 As–Se (2.62 to 2.82 Å) and 5.3 Ge–Se (2.75 Å) bonds per nm², for the two new faces together.", "The slab is bare and stoichiometric. A learned potential (PET-OMat) chose its cut and starting positions, from which r²SCAN+rVV10 relaxed it, with its middle held. A reconstruction may have been missed."], "caution": "Some of these results are doubtful; see the notes after them.", "values": {"surface_energy_J_per_m2": 0.31, "ionisation_energy_eV": 4.99, "electron_affinity_eV": 4.37, "ionisation_energy_hse06_eV": 5.08, "electron_affinity_hse06_eV": 4.25, "gap_at_face_eV": 0.62, "tensile_surface_stress_averaged_over_directions_N_per_m": -0.1, "outer_atoms_move_out_from_slab_middle_A": {"As": -0.23, "Se": 0.02, "Ge": -0.06}}, "structure": {"cell": {"a": 3.82, "c": 37.696}, "sites": [["Ge", "3a", 0, 0, 0], ["As", "6c", 0, 0, 0.4239], ["Se", "6c", 0, 0, 0.1282], ["Se", "6c", 0, 0, 0.2896]], "relaxed_in": "r²SCAN+rVV10", "starting_structure": "a calculated one, made by putting other elements into a structure from the Materials Project or the Crystallography Open Database and relaxing it with the learned potential PET-OMat", "slab": {"atoms": 84, "thickness_A": 16.9, "surface_cell": {"a": 7.64, "b": 14.87, "gamma": 97.4}}}, "ground_state": {"method": "r²SCAN+rVV10", "program": "dft", "energy_above_hull_meV_per_atom": 73, "magnetic_order": "none"}, "notes_on_the_results": {"notes": ["Relaxed in a learned potential, the crystal itself gains a little by distorting, which may have lowered this surface energy by up to 0.02 J/m².", "Another cut of this face gives 0.31 J/m².", "The remaining notes are on the crystal's structure and ground state.", "At its size, the gap in r²SCAN+rVV10 is typically 20 to 40% too narrow, by our tests, and can be under half the real one."]}, "run_times": {"this_property": ["The learned potential PET-OMat, first guess at the structure, which DFT may not use (7 atoms): 8 s on 4 vCPUs (AMD EPYC).", "The learned potential PET-OMat, screening and relaxations of candidate slabs, 3 runs (at most 128 atoms): from 54 s (1 face) to 2.8 min (15 faces) on 16 vCPUs, summing to 5.0 min.", "r²SCAN+rVV10 relaxation in a fixed cell (7 atoms, 36 k-points, cell with vacuum, 4 steps): 17 s on 4 vCPUs (Intel Xeon Platinum 8124M).", "r²SCAN+rVV10 single point, 6 runs: from 6 s (7 atoms, 25 k-points, cell with vacuum) to 20 s (7 atoms, 264 k-points) on 4 vCPUs (AMD EPYC), summing to 76 s.", "r²SCAN+rVV10 single point, 14 runs: from 9 s (14 atoms, 96 k-points) to 99 s (84 atoms, 12 k-points, cell with vacuum) on 16 vCPUs (AMD EPYC), summing to 8.1 min.", "r²SCAN+rVV10 relaxation in a fixed cell, 9 runs (cell with vacuum): from 9 s (14 atoms, 36 k-points, 4 steps) to 2.3 min (84 atoms, 6 k-points, 7 steps) on 16 vCPUs (AMD EPYC), summing to 9.6 min.", "r²SCAN+rVV10 single point with band energies, 5 runs (cell with vacuum): from 9 s (14 atoms, 64 k-points, bands at 16 k-points) to 3.5 min (84 atoms, 8 k-points, bands at 17 k-points) on 16 vCPUs (AMD EPYC), summing to 8.2 min.", "r²SCAN+rVV10 single point with band energies, 2 runs (7 atoms, bands at 1 k-point): 6 s (98 k-points) and 7 s (128 k-points) on 4 vCPUs (AMD EPYC).", "HSE06 single point with band energies (7 atoms, 98 k-points, bands at 7 k-points): 18 s on 16 vCPUs (AMD EPYC).", "HSE06 single point, 5 runs (cell with vacuum): from 10 s (7 atoms, 25 k-points) to 8.5 min (56 atoms, 6 k-points) on 16 vCPUs (AMD EPYC), summing to 18 min.", "Together these used 13 vCPU-hours.", "These runs were for 5 cuts of its faces together."]}}